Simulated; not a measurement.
{"formula": "La3AgSn", "space_group": "C2/m", "property": "Mössbauer parameters", "of": {"nucleus": "119Sn"}, "method": {"name": "r²SCAN", "program": "dft", "known_error": "These runs use the DFT code's usual PAW data, as the ground state did."}, "notes": ["The parameters are for atoms at rest. Velocities are for the γ ray of 23.87 keV. The splitting has the sign of eQVzz, for the excited level's tabulated quadrupole moment Q of −132 mb (Stone, IAEA, INDC(NDS)-0833, 2021).", "The hyperfine field rests on the calculated magnetic order, leaves out its orbital and dipolar parts, and isn't given as a value. At Sb in Pd₂MnSb it was 15% too large (Phys. Rev. C 13, OSTI 7362589).", "The isomer shift is against CaSnO₃ or SnO₂, from the density at the nucleus by a straight line that is fitted to the measured shifts of 27 sites. How well it ranks similar crystals hasn't been tested.", "Spin–orbit coupling is left out, which can move the gradients at and beside Sn. In our tests it moved some heavy elements' by next to nothing, and Bi's in Bi₂Se₃ by over half.", "The gradients are those of the magnetic state, whose order, uneven filling of the orbitals or slight distortion can give a site a gradient or an asymmetry that the structure's symmetry forbids."], "caution": "The crystal's structure or ground state is in some doubt; see the notes after the results.", "values": {"sites": {"Sn": {"isomer_shift_mm_per_s": 1.92, "quadrupole_splitting_mm_per_s": -1.05, "Vzz_1e21_V_per_m2": 12.5, "asymmetry": 0.34, "Vzz_axis": "along a (towards a neighbouring Sn)", "contact_hyperfine_field_T": null}}}, "structure": {"cell": {"a": 17.397, "b": 4.99, "c": 7.198, "beta": 93.87}, "sites": [["La", "4i", 0.0153, 0, 0.2798], ["La", "4i", 0.216, 0, 0.6523], ["La", "4i", 0.3897, 0, 0.9933], ["Ag", "4i", 0.2146, 0, 0.0996], ["Sn", "4i", 0.401, 0, 0.4715]], "relaxed_in": "r²SCAN", "starting_structure": "a calculated one from the Alexandria database"}, "ground_state": {"method": "r²SCAN", "program": "dft", "energy_above_hull_meV_per_atom": 87, "magnetic_order": "ferromagnetic", "kind_of_order_is_decided_in_this_method": false}, "notes_on_the_results": {"notes": ["At Sn the calculation gives a contact hyperfine field of −0.9 T, counted as positive along the crystal's net spin moment.", "By Löwdin's projections in the DFT code, Sn's valence shell holds 1.39 s and 3.00 p electrons, of which the p orbital along the axis of Vzz holds 0.90 electrons, and the two across it 1.05 each on average. These counts move charge from anions to cations, so they compare only between sites with like neighbours, and to about 0.03 electron. In our tests an imbalance of under 0.2 electron followed the gradient poorly. In a few test crystals an s electron was worth about +3.6 mm/s of shift, and a p electron −0.4.", "The remaining notes are on the crystal's structure and ground state.", "The magnetic order is undecided, since the lowest states are too close to rank with confidence. DFT often gives a metal weak moments that the real one lacks, so this one's may not be real."]}, "run_times": {"this_property": ["r²SCAN single point with electric field gradients (10 atoms, 1,440 k-points, spin-polarised): 13 min on 16 vCPUs (Intel Xeon).", "r²SCAN single point with electric field gradients on a coarser k-mesh as a check (10 atoms, 648 k-points, spin-polarised): 6.3 min on 16 vCPUs (Intel Xeon).", "r²SCAN single point, 2 runs (10 atoms, 384 k-points, spin-polarised): 1.9 to 4.6 min each on 16 vCPUs (AMD EPYC).", "Together these used 6.9 vCPU-hours."]}}